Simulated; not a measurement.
{"formula": "YCu3P2", "space_group": "C2/m", "property": "plasma frequency and Fermi velocity", "method": {"name": "r²SCAN", "program": "The DFT code and BoltzTraP2 26.3.1", "known_error": "In our tests on 28 metals, its plasma frequencies missed the measured ones by 13% in the median and were mostly too high, most of all in the magnets Fe and FeSn, at 1.7 and 2.6 times the measured."}, "notes": ["BoltzTraP2 interpolated the bands from 314 irreducible k-points. The sums over the Fermi surface are at 300 K, without spin–orbit coupling. The plasma frequency is Drude's, unscreened. All electrons are taken to have one mean free path λ, which isn't calculated. Correlations that make electrons heavier are left out."], "structure": {"cell": {"a": 14.921, "b": 3.936, "c": 7.393, "beta": 120.34}, "sites": [["Y", "4i", 0.1397, 0, 0.0234], ["Cu", "4i", 0.0756, 0, 0.3842], ["Cu", "4i", 0.3113, 0, 0.5856], ["Cu", "4i", 0.3964, 0, 0.3599], ["P", "4i", 0.2095, 0, 0.7284], ["P", "4i", 0.4941, 0, 0.7774]], "relaxed_in": "r²SCAN", "starting_structure": "a calculated one from the Alexandria database"}, "values": {"plasma_frequency_eV": 2.43, "rms_fermi_velocity_1e5_m_per_s": 5.44, "resistivity_times_mean_free_path_1e-16_ohm_m2": 47.0, "lowest_plasma_frequency_eV": 2.24, "highest_plasma_frequency_eV": 2.58, "resistivity_times_mean_free_path_along_best_axis_1e-16_ohm_m2": 42.9, "resistivity_times_mean_free_path_along_worst_axis_1e-16_ohm_m2": 53.2}, "ground_state": {"method": "r²SCAN", "program": "dft", "energy_above_hull_meV_per_atom": 59, "magnetic_order": "none"}, "notes_on_the_results": {"notes": ["The plasma frequency is 2.58 eV along b, 2.44 at 13° from c and 2.24 at 13° from the normal to the bc plane, with a root mean square of 2.43. On their own k-mesh, these sums have 0.12 states per eV and atom at the Fermi level.", "The resistivity times λ is 42.9 × 10⁻¹⁶ Ω m² along b, 46.0 at 3° from c and 53.2 at 3° from the normal to the bc plane, with a harmonic mean of 47.0."]}, "run_times": {"this_property": ["r²SCAN single point with band energies, 3 runs (12 atoms, 240 k-points): from 16 s (bands at 112 k-points) to 29 s (bands at 320 k-points) on 16 vCPUs (Intel Xeon), summing to 69 s.", "BoltzTraP2, band interpolation and Boltzmann transport, 2 runs (12 atoms, 5 bands): 5 s (112 irreducible k-points) and 6 s (314 irreducible k-points) on 4 vCPUs (AMD EPYC).", "Together these used 19 vCPU-minutes."]}}